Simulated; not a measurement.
{"formula": "WTe2", "space_group": "P-6m2", "property": "one free layer's structure and bands, and the energy to peel it off the crystal", "method": {"name": "r²SCAN+rVV10, with HSE06 for the gap that is marked so", "program": "dft", "known_error": "In our tests its exfoliation energies lay within the wide scatter of measurements for three crystals and 35% under the one measurement for a fourth, the gaps of 11 monolayers were on average a fifth narrower than tunnelling spectra give on a substrate (which itself narrows them), and the ionisation energies of three dichalcogenides were within 0.15 eV of the usual values on a substrate, so that with the narrow gaps their affinities came out 0.4 to 0.6 eV too large, while wide-gap BN's ionisation energy was 1.5 eV too small. Those tests were all without HSE06."}, "notes": ["The layer's other figures leave out spin–orbit coupling.", "The shortest contact between the crystal's layers is Te–Te.", "The layer was relaxed with about 14 Å of vacuum between its images, keeping its symmetry, and wasn't tested for distortions or unstable vibrations. Its cell is converged to about 0.3% by its stress, with any steps made between relaxations in fixed cells.", "The space group and the ground state are the bulk crystal's, as are the sizes of the errors in the later notes, though their warnings about the method hold for the layer too.", "The remaining notes are on the crystal's structure and ground state.", "Without spin–orbit coupling, a narrow gap in r²SCAN+rVV10 of a compound of Sb, Te, Hg or Tl can be too wide as well as too narrow.", "With spin–orbit coupling a gap in r²SCAN+rVV10 is usually too narrow, so it needn't be nearer the real one than the gap without."], "caution": "Some of these results are doubtful; see the notes after them.", "values": {"exfoliation_energy_meV_per_Å2": 20.3, "exfoliation_energy_meV_per_atom": 74, "exfoliation_energy_from_a_better_stacking_meV_per_Å2": 22.2, "layer_band_gap_eV": 1.18, "layer_gap_is_direct": true, "layer_valence_top_at": "K", "layer_conduction_bottom_at": "K", "layer_band_gap_hse06_eV": 1.48, "layer_band_gap_with_spin_orbit_eV": 0.86, "layer_ionisation_energy_eV": 4.88, "layer_electron_affinity_eV": 3.7, "layer_magnetic_order": "none", "layer_thickness_between_outermost_nuclei_Å": 3.6, "layer_strain_when_freed_percent": -0.2, "layer_spacing_in_the_crystal_Å": 7.23, "shortest_contact_between_layers_Å": 4.1}, "structure": {"free_layer": {"layer_group_in_its_standard_setting": "p-6m2", "cell": {"a": 3.538, "b": 3.538, "gamma": 120.0}, "columns": ["element", "x", "y", "height_Å"], "atoms": [["W", 0.0, 0.0, 0.0], ["Te", 0.6667, 0.3333, -1.798], ["Te", 0.6667, 0.3333, 1.798]], "relaxed_in": "r²SCAN+rVV10"}, "bulk_crystal": {"cell": {"a": 3.543, "c": 28.901}, "sites": [["W", "1a", 0, 0, 0], ["W", "1d", "1/3", "2/3", 0.5], ["W", "2g", 0, 0, 0.2525], ["Te", "2g", 0, 0, 0.4378], ["Te", "2h", "1/3", "2/3", 0.0622], ["Te", "2i", "2/3", "1/3", 0.1904], ["Te", "2i", "2/3", "1/3", 0.3148]], "relaxed_in": "r²SCAN+rVV10", "starting_structure": "a calculated one from the Open Quantum Materials Database"}}, "ground_state": {"method": "r²SCAN+rVV10", "program": "dft", "energy_above_hull_meV_per_atom": 40, "magnetic_order": "none"}, "notes_on_the_results": {"notes": ["By an estimate from runs of rigid layers, the crystal would gain 1.9 meV/Å² by sliding its layers to another stacking.", "Where the edges lie is less sure than the gap, since other valleys may come close.", "In HSE06, by the DFT code, at the same positions and without spin–orbit coupling, the layer's gap is 1.48 eV, direct or nearly so. The crystal's gap in HSE06 is 1.39 eV.", "In the DFT code's r²SCAN+rVV10, the layer's gap is 0.86 eV with spin–orbit coupling and 1.18 eV without.", "The remaining notes are on the crystal's structure and ground state.", "The crystal lies 40 meV per atom above another structure of this formula, one from the Materials Project in space group Pmn2_1."]}, "run_times": {"this_property": ["r²SCAN+rVV10 single point, 12 runs: from 5 s (3 atoms, 49 k-points, cell with vacuum) to 35 s (12 atoms, 49 k-points) on 4 vCPUs (Intel Xeon), summing to 3.6 min.", "r²SCAN+rVV10 relaxation in a fixed cell, 9 runs (3 atoms, 49 k-points, cell with vacuum): from 10 s (2 steps) to 21 s (5 steps) on 4 vCPUs (Intel Xeon), summing to 2.1 min.", "r²SCAN+rVV10 single point with band energies, 4 runs (3 atoms, 49 k-points, cell with vacuum): from 7 s (bands at 13 k-points) to 18 s (bands at 53 k-points) on 4 vCPUs (Intel Xeon), summing to 43 s.", "HSE06 single point with band energies, 2 runs: 76 s (3 atoms, 128 k-points, bands at 3 k-points, cell with vacuum) and 87 s (12 atoms, 64 k-points, bands at 2 k-points) on 16 vCPUs (Intel Xeon).", "r²SCAN+rVV10+SOC single point with band energies (3 atoms, 72 k-points, bands at 11 k-points, cell with vacuum): 37 s on 4 vCPUs (Intel Xeon).", "r²SCAN+rVV10+SOC single point with band energies (3 atoms, 72 k-points, with a search for the band edges, cell with vacuum): 13 s on 16 vCPUs (Intel Xeon).", "Together these used 75 vCPU-minutes."]}}